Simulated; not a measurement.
{"formula": "Dy4BIBr4", "space_group": "C2/m", "property": "band gap", "method": {"name": "HSE06, without phonons or spin–orbit coupling", "program": "our DFT code", "known_error": "In our tests HSE06 closed several narrow gaps, of up to 0.3 eV, and an optical one of 0.75 eV. A zero can also be false where the real crystal has a lower symmetry."}, "notes": ["The calculation keeps the crystal's symmetry, so it could miss a gap that needs orbitals or charges to order, or atoms to pair.", "The remaining notes are on the crystal's structure and ground state.", "Dy is calculated as trivalent, with its 4f electrons held in the core, so their moment and levels are left out. Its PAW file is pslibrary's, regenerated with an added f projector that was set by agreement with VASP.", "The ground state's values with spin–orbit coupling are our DFT code's without it, plus the changes that VASP finds in r²SCAN, since our DFT code can't add it with our PAW files that hold 4f electrons in the core."], "structure": {"cell": {"a": 17.484, "b": 3.92, "c": 8.379, "beta": 104.39}, "sites": [["Dy", "4i", 0.1464, 0, 0.0753], ["Dy", "4i", 0.5018, 0, 0.2007], ["B", "2a", 0, 0, 0], ["I", "2c", 0, 0, 0.5], ["Br", "4i", 0.3288, 0, 0.1636], ["Br", "4i", 0.3276, 0, 0.6683]], "relaxed_in": "r²SCAN+rVV10", "starting_structure": "a calculated one from the Open Quantum Materials Database"}, "values": {"band_gap_eV": 0.0}, "ground_state": {"method": "r²SCAN+rVV10", "program": "our DFT code", "energy_above_hull_meV_per_atom": 2, "band_gap_eV": 0.0, "band_gap_with_spin_orbit_eV": 0.0, "magnetic_order_without_4f_moments": "none"}, "notes_on_the_results": {"notes": ["The remaining notes are on the crystal's structure and ground state.", "Dy is really divalent in salts such as its diiodide, but is held trivalent here. This crystal's salt-forming anions can't take three electrons from each Dy, so it may really hold Dy²⁺, with another gap, volume and energy, or lie above a mixture that does."]}, "run_times": {"this_property": ["Our DFT code, HSE06 single point with band energies (10 atoms, 80 k-points, bands at 10 k-points): 7.6 min on 16 vCPUs (Intel Xeon)."]}}